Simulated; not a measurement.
{"formula": "La8Rh5Ir", "space_group": "I-4", "property": "Mössbauer parameters", "of": {"nucleus": "193Ir"}, "method": {"name": "r²SCAN", "program": "dft", "known_error": "These runs use's own PAW data, which differ from the ground state's."}, "notes": ["Spin–orbit coupling is left out, which can move the gradients at and beside Ir. In our tests it moved some heavy elements' by next to nothing, and Bi's in Bi₂Se₃ by over half."], "structure": {"cell": {"a": 8.995, "c": 8.991}, "sites": [["La", "8g", 0.0516, 0.3043, 0.9305], ["La", "8g", 0.0544, 0.197, 0.3225], ["Rh", "2a", 0, 0, 0], ["Rh", "8g", 0.1238, 0.2502, 0.6274], ["Ir", "2c", 0, 0.5, 0.25]], "relaxed_in": "r²SCAN", "starting_structure": "a calculated one from the Alexandria database"}, "values": {"sites": {"Ir": {"isomer_shift_mm_per_s": 3.0, "quadrupole_splitting_mm_per_s": -4.61, "Vzz_1e21_V_per_m2": -29.9, "asymmetry": 0, "Vzz_axis": "along c"}}}, "ground_state": {"method": "r²SCAN", "program": "dft", "energy_above_hull_meV_per_atom": 5, "magnetic_order": "none"}, "notes_on_the_results": {"notes": ["The parameters are for atoms at rest. Velocities are for the γ ray of 73 keV. The splitting has the sign of eQVzz, for the ground level's tabulated quadrupole moment Q of +751 mb (Stone, IAEA, INDC(NDS)-0833, 2021).", "By Löwdin's projections in the DFT code, Ir's d orbitals hold 8.15 electrons, and dxy + dx²−y² − (dxz + dyz)/2 − dz² is −0.06, with z along the axis of Vzz. These counts move charge from anions to cations, so they compare only between sites with like neighbours, and to about 0.03 electron. A positive imbalance makes Vzz more positive, but uneven p orbitals, which aren't counted, often outweigh it.", "The isomer shift is against Ir metal, from the density at the nucleus by a straight line that is fitted to the measured shifts of 7 sites. So few sites make the known error itself unsure, and five of them are complex ions, which we calculated in salts of our own choice."]}, "run_times": {"this_property": ["r²SCAN single point with electric field gradients (14 atoms, 500 k-points): 2.5 min on 4 vCPUs (Intel Xeon).", "r²SCAN single point with electric field gradients on a coarser k-mesh as a check (14 atoms, 256 k-points): 79 s on 4 vCPUs (Intel Xeon).", "r²SCAN single point (14 atoms, 256 k-points): 28 s on 16 vCPUs (AMD EPYC).", "Together these used 23 vCPU-minutes."]}}